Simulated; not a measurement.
{"formula": "Sr2Pd3SnAs4", "space_group": "P-4m2", "property": "Mössbauer parameters", "of": {"nucleus": "119Sn"}, "method": {"name": "r²SCAN", "program": "dft", "known_error": "In our tests its isomer shifts missed 27 measured ones by 0.12 mm/s on average, and its splittings were typically a quarter off, and too large for tin(II)."}, "notes": ["The parameters are for atoms at rest. Velocities are for the γ ray of 23.87 keV. The splitting has the sign of eQVzz, for the excited level's tabulated quadrupole moment Q of −132 mb (Stone, IAEA, INDC(NDS)-0833, 2021).", "The isomer shift is against CaSnO₃ or SnO₂, from the density at the nucleus by a straight line that is fitted to the measured shifts of 27 sites. How well it ranks similar crystals hasn't been tested.", "Spin–orbit coupling is left out, which can move the gradients at and beside Sn. In our tests it moved some heavy elements' by next to nothing, and Bi's in Bi₂Se₃ by over half."], "values": {"sites": {"Sn": {"isomer_shift_mm_per_s": 2.42, "quadrupole_splitting_mm_per_s": 0.98, "Vzz_1e21_V_per_m2": -11.8, "asymmetry": 0, "Vzz_axis": "along c"}}}, "structure": {"cell": {"a": 4.538, "c": 10.453}, "sites": [["Sr", "2g", 0, 0.5, 0.2677], ["Pd", "1a", 0, 0, 0], ["Pd", "2g", 0, 0.5, 0.6105], ["Sn", "1b", 0.5, 0.5, 0], ["As", "1c", 0.5, 0.5, 0.5], ["As", "1d", 0, 0, 0.5], ["As", "2g", 0, 0.5, 0.8498]], "relaxed_in": "r²SCAN", "starting_structure": "a calculated one from the Alexandria database"}, "ground_state": {"method": "r²SCAN", "program": "dft", "energy_above_hull_meV_per_atom": 107, "magnetic_order": "none"}, "notes_on_the_results": {"notes": ["By Löwdin's projections, Sn's valence shell holds 1.42 s and 2.33 p electrons, of which the p orbital along the axis of Vzz holds 0.84 electrons, and the two across it 0.74 each on average. These counts move charge from anions to cations, so they compare only between sites with like neighbours, and to about 0.03 electron. In our tests an imbalance of under 0.2 electron followed the gradient poorly. In a few test crystals an s electron was worth about +3.6 mm/s of shift, and a p electron −0.4."]}, "run_times": {"this_property": ["r²SCAN single point with electric field gradients (10 atoms, 1,960 k-points): 53 s on 16 vCPUs (Intel Xeon).", "r²SCAN single point with electric field gradients (10 atoms, 864 k-points): 86 s on 4 vCPUs (Intel Xeon).", "r²SCAN single point (10 atoms, 432 k-points): 82 s on 4 vCPUs (Intel Xeon).", "Together these used 25 vCPU-minutes."]}}